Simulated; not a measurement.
{"formula": "SmBiW2O9", "space_group": "Pnma", "property": "the gap and the moments in a hybrid functional", "method": {"name": "a hybrid functional, starting from the crystal as relaxed in r²SCAN", "program": "dft", "settings": {"hybrid": "PBE0"}, "run_in": "PBE0", "as_run": ["The DFT code calculated the crystal as relaxed in r²SCAN, with no atom moved, in PBE0, which has 25% exact exchange at every range, with the rest of exchange and correlation from PBE."], "in_general": "Bands and any moments are made self-consistent in the hybrid from the ground state's magnetic order, with atoms held and without spin–orbit coupling. The less a crystal screens, the more exact exchange it needs. In our tests against 125 nonmagnetic solids' measured gaps, HSE06 was mostly nearer where PBE0 gave under 5 eV, which averaged 0.5 too wide. PBE0 was nearer above. Beyond 6.5 eV both fell short. The DFT code gives the levels and the moments, and our own scripts find the band edges among them.", "caveats": ["The 4f electrons of Sm are held in the core, so these bands lack their levels, some of which may really lie inside a gap.", "Spin–orbit coupling, which is left out, may narrow this gap. In our tests on 266 insulators with bismuth, pooled over methods from PBE and r²SCAN to hybrids and G₀W₀, it took 0.45 eV off the gap in the median, and up to 1.7.", "Our PAW files hold the 4f electrons of Sm in the core, as those of a trivalent ion, so its 4f moments and levels are left out unless a method treats that shell by name."]}, "notes": ["The DFT code calculated the crystal as relaxed in r²SCAN, with no atom moved, in PBE0, which has 25% exact exchange at every range, with the rest of exchange and correlation from PBE.", "The 4f electrons of Sm are held in the core, so these bands lack their levels, some of which may really lie inside a gap."], "structure": {"cell": {"a": 32.444, "b": 5.67, "c": 4.005}, "sites": [["Sm", "4c", 0.167, 0.25, 0.2313], ["Bi", "4c", 0.0273, 0.25, 0.8032], ["W", "4c", 0.2938, 0.25, 0.2962], ["W", "4c", 0.422, 0.25, 0.7955], ["O", "4c", 0.24, 0.25, 0.2226], ["O", "4c", 0.2978, 0.25, 0.7402], ["O", "4c", 0.4277, 0.25, 0.2397], ["O", "8d", 0.0284, 0.5228, 0.2332], ["O", "8d", 0.1114, 0.5041, 0.2325], ["O", "8d", 0.1789, 0.0237, 0.7271]], "relaxed_in": "r²SCAN", "starting_structure": "a measured one from the Crystallography Open Database"}, "values": {"band_gap_by_PBE0_in_eV": 5.12}, "notes_on_the_results": {"notes": ["Band gap (PBE0): 5.12 eV, indirect, from a point near k = (0, 0.31, 0) to a point near k = (0, 0, 0.41). The least direct gap is 5.24 eV, at a point near k = (0, 0, 0.44). Spin–orbit coupling, which is left out, may narrow this gap. In our tests on 266 insulators with bismuth, pooled over methods from PBE and r²SCAN to hybrids and G₀W₀, it took 0.45 eV off the gap in the median, and up to 1.7. r²SCAN's own gap is 3.50 eV, from a point near k = (0.35, 0.35, 0.5) to Γ, and its least direct gap is 3.67 eV. Here k is in the reciprocal axes of the conventional cell."]}, "run_times": {"this_calculation": ["PBE0 single point with band energies (52 atoms, 18 k-points, bands at 11 k-points): 12 min on 32 vCPUs (AMD EPYC)."]}}